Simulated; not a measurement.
{"what": "The passage of one Pb atom through monolayer 1H-WSe₂ with two Se vacancies, one in each face and as close as they can be.", "series": ["Metals through monolayer 1H-WSe₂ with two Se vacancies, one in each face and as close as they can be (the metal changes)", "Pb through openings in monolayer 1H-WSe₂ (the opening changes)", "Pb through sheets with two chalcogen vacancies, one in each face and as close as they can be (the sheet changes)"], "method": "Plane-wave PAW DFT in our DFT code, with a smooth cutoff about 450 eV, Gaussian smearing of 0.01 eV, a dipole correction and a search for lower electronic states at each minimum and top. Structures, and every value that names no other method, are from r²SCAN+rVV10 on Γ alone, at its own lattice constant. The values of HSE06+rVV10, rev-vdW-DF2, RPBE are single points at those structures, and not their own minima or saddles. HSE06's rVV10 has our DFT code's own fitted damping. RPBE has no dispersion. Each value under energies includes the change that r²SCAN+rVV10 gave on a Γ-centred 3×3 k-mesh. The periodic cell is neutral, with one guest, and the sheet free-standing, with no substrate, metal film or field. Energies are static, with no zero-point or thermal terms, and with collinear spin and no spin–orbit coupling.", "search": "The learned potential PET-MAD-S 1.6 proposed the structures: it dropped the atom on up to ten spots of each face (or of one, where they're alike) and put it at 16 random places in the sheet, all within 2.5 Å of the defect's middle, and relaxed 8 ways through, of which 2 had their minima relaxed in DFT. The minima and tops given here were then relaxed in r²SCAN+rVV10, with every atom free and the cell fixed, the tops by a climbing elastic band. The atom was also dropped into the widest channel in r²SCAN+rVV10 itself. The path is the lowest over all those hops, which may be joined through copies by symmetry. Hops that looked far lower than the highest weren't climbed. No path was tried on which the atom stays behind in place of one of the sheet's, so a lower route may exist.", "lab_check": "The barriers are unchecked, as we found no measured one for a metal's passage through a known opening. Against related measurements, mostly on supported sheets or bulk crystals, r²SCAN+rVV10 missed two of our marks. Taking a top under the free atom's energy plus 0.3 eV as passable, it gave 4 of 5 reported outcomes (3 of them inferred with DFT's help), but not the only one that was blocked, Au at bilayer silica. For K on graphene it gave a binding 46% (0.46 eV) stronger, and a height just over 7% lower, than those on graphite, against marks of 25% and 7%. It met our marks on 6 bond lengths in graphene's holes (1.2% off on average; 4 are EXAFS fits of N-doped carbon powders) and on adatoms' sites and magnetism (5 of 6 right, but not Co's site).", "known_errors": "The search can miss a lower path or minimum. A second one, with other random starts and twice the effort, moved 5 of 58 random cases' barriers by over 0.1 eV: one down by 0.4 eV (53%), and four up by 8 to 14%. Another learned potential led DFT to a barrier over 0.1 eV lower in 2 of 27 (by 4 to 5%), and to such a deeper minimum in 1 of 28 (by 7% of its binding). Cells about twice as large moved 10 barriers by 0.05 eV on average (1.5% of their mean, but 45% of the smallest), and their binding energies by up to 7%, though the cases that depend most on the k-mesh weren't among them. In 4 cases VASP, on the same structures, differed by up to 0.02 eV in the barrier (at most 8%) and up to 0.13 eV in the binding energy (29% of that one).", "definitions": "A minimum counts if the guest has pulled none of the sheet's atoms from its place and lies within 3.3 Å of the defect's axis, or else only where no other was found. A landing is the lowest such one that an atom dropped from that side relaxed into, which can lie within the sheet, or at which the proposed paths stopped at over 2.2 Å from the middle on that side, if the way from there has the same top. A barrier is the path's top over that landing, so it leaves out the energy to get away again afterwards. The binding energy is the free atom's and the empty sheet's, less that of the deepest minimum that counts, which needn't lie on the path. A height is over the sheet's middle plane, as that lies about the atom. The solid metal is fcc Pb.", "empty_sheet": {"cell": "W27Se52", "unstrained_lattice_constant_A": 3.299, "faces_are_alike": true, "widest_straight_channel_radius_to_the_nuclei_A": 1.79, "cell_moment_muB": {"r²SCAN+rVV10": 0.0, "HSE06+rVV10": 0.0, "rev-vdW-DF2": 0.0, "RPBE": 0.0}, "highest_filled_and_lowest_empty_level_from_the_upper_vacuum_eV": {"r²SCAN+rVV10": [-5.39, -4.09], "HSE06+rVV10": [-5.62, -3.93]}, "about": "This is the lowest form that was found from starts near the plain cut. One whose atoms have hopped to other sites could be lower.", "largest_move_as_the_opening_relaxed_A": 0.29}, "free_atom_moment_muB": {"r²SCAN+rVV10": 2.0, "HSE06+rVV10": 2.0, "rev-vdW-DF2": 2.0, "RPBE": 2.0}, "energies": {"barrier_from_above_eV": {"r²SCAN+rVV10": 3.57, "HSE06+rVV10": 3.31, "rev-vdW-DF2": 3.62, "RPBE": 3.89}, "binding_energy_eV": {"r²SCAN+rVV10": 2.7, "HSE06+rVV10": 3.01, "rev-vdW-DF2": 2.7, "RPBE": 1.81}, "top_over_the_free_atom_eV": {"r²SCAN+rVV10": 0.87, "HSE06+rVV10": 0.3, "rev-vdW-DF2": 0.92, "RPBE": 2.08}, "deepest_minimum_over_the_solid_metal_eV": {"r²SCAN+rVV10": 0.4}, "top_over_the_solid_metal_eV": {"r²SCAN+rVV10": 3.97}, "deepest_minimum_over_an_adatom_on_the_perfect_sheet_eV": {"r²SCAN+rVV10": -1.78, "HSE06+rVV10": -2.06, "rev-vdW-DF2": -1.76, "RPBE": -1.39}, "top_over_an_adatom_on_the_perfect_sheet_eV": {"r²SCAN+rVV10": 1.79, "HSE06+rVV10": 1.25, "rev-vdW-DF2": 1.86, "RPBE": 2.5}}, "agreement": {"barrier_from_above": "The 4 functionals span 0.58 eV (16% of r²SCAN+rVV10's value), and agree on the sign.", "binding_energy": "The 4 functionals span 1.20 eV (44% of r²SCAN+rVV10's value), and agree on the sign.", "top_over_the_free_atom": "The 4 functionals span 1.78 eV (205% of r²SCAN+rVV10's value), and agree on the sign."}, "rates": {"about": "log₁₀ of the passages a second of an atom at the upper landing, by Arrhenius's law with an assumed, and not calculated, attempt frequency of 10¹³ per second. It leaves out getting away on the far side, and the atom's leaving by easier ways.", "at_100_C": {"r²SCAN+rVV10": -35.2, "HSE06+rVV10": -31.7, "rev-vdW-DF2": -35.9, "RPBE": -39.5, "spread_in_decades": 7.8}, "at_400_C": {"r²SCAN+rVV10": -13.7, "HSE06+rVV10": -11.8, "rev-vdW-DF2": -14.1, "RPBE": -16.1, "spread_in_decades": 4.3}}, "landing_from_above": {"height_A": 2.55, "nearest_neighbours_A": {"W": [2.95, 3.09, 3.09]}, "guest_hirshfeld_moment_muB": 0.0, "guest_bader_charge_e": 0.5, "largest_move_of_a_sheet_atom_A": 0.18, "cell_moment_muB": {"r²SCAN+rVV10": 0.0, "HSE06+rVV10": 0.0, "rev-vdW-DF2": 0.0, "RPBE": 0.0}, "highest_filled_and_lowest_empty_level_from_the_upper_vacuum_eV": {"r²SCAN+rVV10": [-4.73, -4.09], "HSE06+rVV10": [-4.95, -3.99]}}, "top_of_the_path": {"height_A": 1.36, "nearest_neighbours_A": {"W": [2.78, 2.78, 2.88]}, "guest_hirshfeld_moment_muB": 0.0, "guest_bader_charge_e": 0.16, "sheet_bonds_opened": ["W–W from 2.80 to 4.74 Å", "W–W from 2.80 to 4.74 Å"], "sheet_bonds_made": ["Se–W from 4.40 to 2.66 Å", "Se–W from 4.40 to 2.79 Å"], "largest_move_of_a_sheet_atom_A": 1.73, "cell_moment_muB": {"r²SCAN+rVV10": 0.0, "HSE06+rVV10": 0.0, "rev-vdW-DF2": 0.0, "RPBE": 0.0}, "highest_filled_and_lowest_empty_level_from_the_upper_vacuum_eV": {"r²SCAN+rVV10": [-4.7, -4.21], "HSE06+rVV10": [-4.95, -4.08]}, "energy_of_bending_the_sheet_alone_eV": 4.13}, "path": {"about": "From above to below, in r²SCAN+rVV10, without the finer mesh. Energies count from the landing from above, and the images' include the smearing's entropy.", "steps": [{"minimum_eV": 0.0, "height_A": 2.55, "nearest_neighbours_A": {"W": [2.95, 3.09, 3.09]}}, {"hop": "climbed", "top_eV": 3.53, "images_height_A": [2.55, 2.47, 2.33, 2.16, 1.36, 0.51, -0.0], "images_eV": [0.0, 0.14, 2.18, 2.86, 3.53, 3.07, 2.93], "images_cell_moment_muB": [0, 0, 0, 0, 0, 0, 0]}, {"minimum_eV": 2.93, "height_A": -0.0, "nearest_neighbours_A": {"W": [2.6, 2.62, 2.62]}}, {"hop": "a copy of another by symmetry", "top_eV": 3.53, "images_height_A": [0.0, -0.51, -1.36, -2.16, -2.33, -2.47, -2.55], "images_eV": [2.93, 3.07, 3.53, 2.86, 2.18, 0.14, 0.0], "images_cell_moment_muB": [0, 0, 0, 0, 0, 0, 0]}, {"minimum_eV": 0.0, "height_A": -2.55, "nearest_neighbours_A": {"W": [2.95, 3.09, 3.09]}}], "crosses_this_far_from_the_axis_A": 0.9, "higher_paths_tops_eV": [3.7]}, "structures": {"about": "Cartesian positions in Å, from r²SCAN+rVV10, of the guest and of 24 of the sheet's atoms about its way.", "cell": [[14.846, 8.572, 0.0], [-14.846, 8.572, 0.0], [0.0, 0.0, 17.0]], "empty": ["W 3.25 -1.87 0.00", "W 1.40 0.81 0.00", "Se 3.16 0.02 1.65", "Se 3.16 0.02 -1.65", "W 4.89 0.95 0.00", "W -1.40 0.81 0.00", "W -3.27 3.76 0.00", "Se -1.59 2.73 1.65", "Se -1.59 2.73 -1.65", "W 0.00 3.75 0.00", "Se 1.59 2.73 1.65", "Se 1.59 2.73 -1.65", "W 3.27 3.76 0.00", "W -1.62 -4.71 0.00", "W -3.25 -1.87 0.00", "Se -1.56 -2.74 1.65", "Se -1.56 -2.74 -1.65", "W 1.62 -4.71 0.00", "W 0.00 -1.62 0.00", "Se 1.56 -2.74 1.65", "Se 1.56 -2.74 -1.65", "W -4.89 0.95 0.00", "Se -3.16 0.02 1.65", "Se -3.16 0.02 -1.65"], "landing_from_above": ["Pb 0.00 0.00 2.57", "W 3.24 -1.87 0.02", "W 1.43 0.98 0.02", "Se 3.17 0.04 1.66", "Se 3.15 0.02 -1.63", "W 4.89 0.97 -0.01", "W -1.33 0.77 0.05", "W -3.25 3.76 0.00", "Se -1.56 2.76 1.67", "Se -1.55 2.72 -1.62", "W 0.04 3.81 0.02", "Se 1.66 2.85 1.69", "Se 1.63 2.82 -1.66", "W 3.30 3.81 -0.01", "W -1.65 -4.76 -0.01", "W -3.27 -1.94 0.02", "Se -1.64 -2.86 1.69", "Se -1.62 -2.82 -1.66", "W 1.61 -4.72 -0.01", "W -0.14 -1.73 0.02", "Se 1.55 -2.77 1.66", "Se 1.55 -2.74 -1.63", "W -4.88 0.94 0.00", "Se -3.17 -0.03 1.67", "Se -3.13 -0.01 -1.62"], "top_of_the_path": ["Pb 0.64 0.37 1.45", "W 3.30 -1.98 0.09", "W 2.89 1.67 0.21", "Se 3.63 -0.16 1.84", "Se 3.34 -0.07 -1.54", "W 5.25 0.69 0.04", "W -1.74 0.67 0.05", "W -3.28 3.72 0.00", "Se -1.68 2.72 1.69", "Se -1.57 2.65 -1.58", "W -0.07 3.85 0.09", "Se 1.68 3.22 1.84", "Se 1.61 2.93 -1.54", "W 3.22 4.21 0.04", "W -1.73 -4.75 -0.03", "W -3.37 -1.95 -0.01", "Se -1.77 -2.89 1.70", "Se -1.71 -2.82 -1.72", "W 1.58 -4.70 0.00", "W -0.29 -1.84 0.05", "Se 1.51 -2.81 1.69", "Se 1.51 -2.69 -1.58", "W -4.98 0.88 -0.03", "Se -3.39 -0.09 1.70", "Se -3.30 -0.07 -1.72"]}, "run_times": ["relaxation with r²SCAN+rVV10 in our DFT code (3 atoms): 8 s on 8 vCPUs (AMD EPYC).", "starting structures, relaxed by the learned potential PET-MAD-S 1.6 (79 atoms): 44 s on 4 vCPUs (AMD EPYC).", "r²SCAN+rVV10 relaxations in our DFT code, with searches for lower electronic states, 19 runs (79 to 80 atoms): 139 to 527 s each on 16 vCPUs (AMD EPYC).", "a search for resting places and paths, by the learned potential PET-MAD-S 1.6 (80 atoms): 904 s on 8 vCPUs (AMD EPYC).", "r²SCAN+rVV10 climbing elastic band in our DFT code, with a search for lower electronic states at its top, 2 runs (80 atoms): 982 to 1,098 s each on 16 vCPUs (AMD EPYC).", "single points in our DFT code, with searches for lower electronic states, by r²SCAN+rVV10, rev-vdW-DF2, RPBE, 4 runs (1 to 80 atoms): 247 to 1,103 s each on 16 vCPUs (AMD EPYC).", "HSE06+rVV10 single point in our DFT code, started from r²SCAN+rVV10's, with searches for lower electronic states, 4 runs (1 to 80 atoms): 20 to 128 s each on one H200.", "single points in our DFT code, with searches for lower electronic states, by r²SCAN+rVV10 (79 atoms): 426 s on 16 vCPUs (AMD EPYC).", "r²SCAN+rVV10 relaxation of the solid metal in our DFT code (1 atoms): 16 s on 8 vCPUs (AMD EPYC)."]}